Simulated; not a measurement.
{"title": "A matched pair for the selective deposition of Ru: Ru(tmm)(CO)₃, with EtI as the inhibitor, on TiN(100) and on Si₃N₄", "precursor": "Ru(tmm)(CO)₃ [tricarbonyl(trimethylenemethane)ruthenium]", "inhibitor": "EtI [iodoethane]", "co-reactant": "H₂ [hydrogen]", "series": ["Selective deposition: Ru(tmm)(CO)₃ [tricarbonyl(trimethylenemethane)ruthenium], after each inhibitor, on two surfaces. The first is bare TiN(100), and the second is amorphous Si₃N₄ with 4.3 NH₂ and 4.3 NH per nm²"], "method": "Plane-wave PAW DFT, on periodic slabs. Learned potentials quenched any glass and proposed the poses and paths, and r²SCAN+rVV10 refined the lowest, so it gives the structures, bond lengths and charges. The other functionals' energies are single points on those structures, with hybrids only where the slab has a gap. A lower pose or path may exist, and only a few sorts of first reaction were searched. On a layer those were up to three sorts at what is left of the surface, and one attack on the inhibitor.", "known_errors": "Such calculations failed our test of whether they predict a measured selectivity. A kinetic rule, which we fixed beforehand, turned their energies into a call of growth on one surface, on the other, or with no selectivity. It was right for 22 of 50 published cases (44%), where always saying “no selectivity” is right for 25. Of the 25 selective cases it got 6 and had 3 backwards, and it called 9 of the other 25 selective. Where all the functionals agreed it was right for 19 of 38. On 24 further cases it got 11, as does that same guess. This tests the slabs, the energies and that rule together, and says nothing of any one energy's accuracy. The simpler comparisons of rates that are given here weren't tested themselves, and neither they nor the methods' agreement should be read as a forecast of whether or where a film grows. Each surface is one small, ideal patch, which is taken to stay as it is. A rate is that of the most reactive site that was found, however scarce, so a face with few such sites can seem as reactive as one with many. Steps, grain boundaries, dirt, later reactions, the precursor's decomposition in the gas and the growth of nuclei are left out, so a ratio of first steps' rates isn't a film's selectivity. This method's transition states missed our check against measurements: r²SCAN+rVV10 put 18 of 19, mostly of small molecules on silicon and metals, lower against the gas than experiments do, and was off by 0.38 eV on average (76% of their mean size, or 3.7 decades in a rate at 250 °C), and rev-vdW-DF2 by 0.30 eV (59%). A second check judged r²SCAN+rVV10's mean errors by pass marks that we fixed beforehand. Its measurements are mostly of small molecules, and its desorptions mostly of weakly bound ones, near 200 K. The 55 free-energy barriers to desorption from metals were 22% off, mostly too high, which passes, but is no better than guessing one value for all (rev-vdW-DF2 was 30% off, mostly too low, and misses). Without Au and Ag r²SCAN+rVV10's error is 32%, which would miss. The 31 on bare oxides and graphite were 18% off, which passes (rev-vdW-DF2 was 29% off, and misses). The 20 prefactors of desorption were 1.5 decades off, mostly too high, which only just passes, but is no better than guessing one value for all. The 16 free-energy barriers to a first reaction on metals were 26% off, mostly too low, which misses (rev-vdW-DF2 was 26% off, mostly too low, and misses). The 14 free-energy barriers to a layer's decomposition on metals were 51% off, mostly too high, which misses, and is no better than guessing one value for all (rev-vdW-DF2 was 50% off, and misses). The worst was four times too high, in a perfect layer that left its fragments no free site, and 3 more layers gave no value. The 10 chances that a precursor reacts at a collision were 4.2 decades off, too high in 8, which misses, and is no better than guessing one value for all (rev-vdW-DF2 was 4.0 decades off, too high in 8, and misses). About half of those references are our estimates from the dose that saturates a face, whereas the calculation is for its best site. The 12 chances that H₂ or CH₄ reacts at a collision with a metal were 1.6 decades off, too high in 12, which passes (rev-vdW-DF2 was 1.0 decades off, too high in 10, and passes). The 43 full layers' densities were 27% off, which misses. On metals the outcome was right for 42 of 43 molecules that react on heating, and 18 of 27 that leave whole, which misses. Another 5 of its slowest cases hadn't ended. No rate was checked for a precursor of Mo, Ru or Hf, on a native oxide, or for any precursor on a layer. The Si₃N₄ slab isn't in its lowest form. The values here count from the slab as it was prepared, unless they say otherwise.", "definitions": "Energies are electronic ones, in eV, with no zero-point term. A binding energy, a top and a reaction energy count from the surface and the molecule apart, and are negative where they lie lower. A reaction's top is its highest saddle, or what stands in for one, and its products may lie higher still. Its barrier is that top above the whole molecule's bound state, as it's given. No barrier was searched between that state and the gas or a path's start, so the desorption barrier is taken as the binding's size. A reaction's values are those of the site where its path was followed, and its product may lie lower at another. A table of the fastest reaction's rates takes each method's own fastest at each temperature. But on a layer each reaction's way in from the gas was followed too, and gives the top where it's the harder step. A layer's loss counts from the intact layer, with any co-reactant apart. It's that of one of the better-held molecules, so a weaker one may go sooner, and the last ones later. A method that has no value for it is given r²SCAN+rVV10's in the fates. Those and the uptakes are a freshly dosed layer's, before any co-reactant. A star marks what is bound to the surface, and ·H a molecule or ligand that has taken up a hydrogen.", "rates": {"about": "Rates are by transition-state theory, from each named method's energies on r²SCAN+rVV10's structures, with a value for each temperature. The spread is the range of the methods' logarithms. rev-vdW-DF2 and optB88-vdW are close kin, so their agreement shows little. Gases are ideal, with their translation, rigid rotation, symmetry number and spin. Calculated vibrations are r²SCAN+rVV10's harmonic ones, of the whole molecule and of the surface's light atoms that it engages. A small imaginary one counts as real, and any under 50 cm⁻¹ is raised to that. Estimated vibrations come from a rule of ours, which turns a gas's rigid motions into soft vibrations and is fitted to calculated ones, so their prefactors are only typical ones. On 919 calculated states, most of them outside that fit, it misses the free energy's thermal part by 12% on average (about 13-fold in a rate at 280 °C), and by far more with bulky ligands, so it's shifted to match a like calculated state where there is one. For a bulky precursor that is bonded or reacting on an insulator's layer, that shift instead comes from fits of ours to how tightly its structure is held, made on about 4,000 calculated states. With each face left out in turn, they miss those states' thermal part by 5% on average (about threefold in a rate at 250 °C). They're less sure in the most crowded states, and at a top that is no saddle. On a conductor's layer the same fits are used, and are less sure, since they were made on insulators. They're corrected there by half of their mean miss on the clean face, for that precursor or else for others. Every site is taken to cover 0.2 nm², to match the calculated one, to ignore its neighbours and to trap each molecule that strikes it while it's empty. Desorption follows from that by detailed balance. “At once” marks a constant over kT/h, about 10¹³ s⁻¹, where this theory fails and no spread is given. A reaction's rate is how fast an unreacted site is converted for good, if that were its only reaction. A product can fall back until its by-product leaves, or until a further step uses it up, which is assumed to take a second. Only the time that a site spends unreacted is counted, so a rate can exceed that step's. A reaction with no barrier, whose product lies below the bound molecule, is taken straight from the gas, with no wait as that molecule, so its rate is an upper limit. A layer's group that leaves as a molecule counts as lost only once it's in the gas. The rate includes the wait for a molecule, so it can't exceed the collisions, and methods that all reach that limit may still differ on the barrier. Tunnelling, other conformers and a weakly bound molecule's free gliding are left out, so the spread isn't the whole error. These are single steps on an ideal face, and not rates of growth.", "celsius": [150, 250, 350], "pressures_Pa": {"precursor": 10, "inhibitor": 100, "co-reactant": 100}}, "surfaces": {"TiN(100)": {"is": "bare TiN(100)", "work_function_eV": {"r²SCAN+rVV10": 2.79}}, "Si₃N₄": {"is": "amorphous Si₃N₄ with 4.3 NH₂ and 4.3 NH per nm²", "note": "This is one patch of 1.2 nm² of one glass, whose sites differ from each other and from other patches'. Its top has tetrahedra that share an edge, which may be unusually reactive.", "slab's_band_edges_from_the_vacuum_eV": {"r²SCAN+rVV10": {"highest_filled": -4.53, "lowest_empty": -0.76}, "HSE06-D3(BJ)": {"highest_filled": -5.15, "lowest_empty": -0.75}}}}, "precursor_on_the_clean_surfaces": {"TiN(100)": {"cell": "1.16 nm², 104 atoms before the gas, 3×3 k-points and 540 eV", "whole_molecule": {"held_by": "2 bonds between its C and the face's Ti and 3 bonds between its O and the face's Ti", "shortest_distances_Å": {"its C to the face's Ti": 2.13, "its O to the face's Ti": 2.13}, "its_most_stretched_bond": "C–O, by 8%", "bader_charge_of_the_bound_molecule_e": -1.15, "binding_energy_eV": {"r²SCAN+rVV10": -1.53, "rev-vdW-DF2": -1.04, "optB88-vdW": -1.26, "spread": "0.49 eV (32%)"}, "vibrations": "calculated", "desorption": {"log10_prefactor_per_second_at_250_C": 19.3, "log10_rate_constant_per_second": {"r²SCAN+rVV10": [1.7, 5.1, 7.4], "rev-vdW-DF2": [7.6, 9.9, 11.4], "optB88-vdW": [5.0, 7.8, 9.6], "spread": [5.9, 4.8, 4.0]}}}, "fastest_reaction_by_r²SCAN+rVV10_at_250_C": {"equation": "Ru(tmm)(CO)₃ → Ru(tmm)(CO)₂* + CO*", "doubts": ["Some of these results are doubtful; see the notes after them."], "sort": "scission of its Ru–CO bond", "lengths_at_its_top_Å": {"Ru–C, parting": 2.74}, "bader_charge_of_the_gas's_atoms_at_its_end_e": -1.15, "barrier_eV": {"r²SCAN+rVV10": 0.76, "rev-vdW-DF2": 0.74, "optB88-vdW": 0.69, "spread": "0.07 eV (9%)"}, "top_eV": {"r²SCAN+rVV10": -0.77, "rev-vdW-DF2": -0.3, "optB88-vdW": -0.57, "spread": "0.47 eV (61%)"}, "reaction_energy_eV": {"r²SCAN+rVV10": -1.75, "rev-vdW-DF2": -1.32, "optB88-vdW": -1.57, "spread": "0.43 eV (25%)"}, "vibrations": "calculated", "log10_prefactor_per_second_at_250_C": 13.1, "notes_on_the_results": {"doubts": ["By r²SCAN+rVV10 at 250 °C its product mostly falls back, so its rate rests on the assumed further step, and would be higher if that is quicker, as when its parts move apart on the metal or one of them desorbs.", "Its reaction energy is that of a lower form of the product, to which no way was calculated."]}}, "other_reactions": [{"equation": "Ru(tmm)(CO)₃ → RuC₇H₆O₃*, with new covalent bonds", "r²SCAN+rVV10": {"top_eV": -0.92, "reaction_energy_eV": -1.32}, "notes_on_the_results": {"doubts": ["At 250 °C its product mostly falls back."]}}, {"equation": "Ru(tmm)(CO)₃ → C₇H₅O₃Ru* + H*, by C–H scission, with the H going to the face's N", "r²SCAN+rVV10": {"top_eV": 0.39, "reaction_energy_eV": 0.11}, "notes_on_the_results": {"doubts": ["At 250 °C its product mostly falls back."]}}]}, "Si₃N₄": {"cell": "1.16 nm², 105 atoms before the gas, 1×1 k-points and 540 eV", "whole_molecule": {"held_by": "no bond or hydrogen bond, going by distances", "shortest_distances_Å": {"its H to the face's N": 2.42}, "bader_charge_of_the_bound_molecule_e": -0.03, "binding_energy_eV": {"r²SCAN+rVV10": -0.68, "rev-vdW-DF2": -0.58, "optB88-vdW": -0.78, "HSE06-D3(BJ)": -0.76, "ωB97M-V": -0.72, "spread": "0.20 eV (29%)"}, "vibrations": "calculated", "desorption": {"log10_prefactor_per_second_at_250_C": 17.0, "log10_rate_constant_per_second": {"r²SCAN+rVV10": [10.3, 11.6, 12.4], "rev-vdW-DF2": [11.5, 12.6, "at once"], "optB88-vdW": [9.1, 10.6, 11.7], "HSE06-D3(BJ)": [9.3, 10.8, 11.8], "ωB97M-V": [9.8, 11.2, 12.1], "spread": [2.4, 2.0, null]}}}, "fastest_reaction_by_r²SCAN+rVV10_at_250_C": {"equation": "Ru(tmm)(CO)₃ → Ru(tmm)(CO)₂* + CO", "sort": "loss of its CO to the gas", "lengths_at_its_top_Å": {"Ru–C, parting": 2.59, "Ru–N, forming": 2.79}, "barrier_eV": {"r²SCAN+rVV10": 1.6, "rev-vdW-DF2": 1.56, "optB88-vdW": 1.49, "HSE06-D3(BJ)": 1.6, "ωB97M-V": 1.57, "spread": "0.11 eV (7%)"}, "top_eV": {"r²SCAN+rVV10": 0.92, "rev-vdW-DF2": 0.98, "optB88-vdW": 0.71, "HSE06-D3(BJ)": 0.84, "ωB97M-V": 0.85, "spread": "0.27 eV (29%)"}, "reaction_energy_with_the_by_product_in_the_gas_eV": {"r²SCAN+rVV10": 0.4, "rev-vdW-DF2": 0.5, "optB88-vdW": 0.27, "HSE06-D3(BJ)": 0.17, "ωB97M-V": 0.06, "spread": "0.44 eV (110%)"}, "desorption_barrier_of_the_by_product_eV": {"r²SCAN+rVV10": 0.23, "rev-vdW-DF2": 0.2, "optB88-vdW": 0.27, "HSE06-D3(BJ)": 0.23, "ωB97M-V": 0.22, "spread": "0.07 eV (30%)"}, "vibrations": "calculated", "log10_prefactor_per_second_at_250_C": 13.0}, "other_reactions": [{"equation": "N–H* + Ru(tmm)(CO)₃ → N–Ru(CO)₃(tmm·H)*", "doubts": ["Some of these results are doubtful; see the notes after them."], "r²SCAN+rVV10": {"top_eV": 0.37, "reaction_energy_eV": -0.41}, "notes_on_the_results": {"doubts": ["At 250 °C its product mostly falls back.", "Its saddle is very loose, or another motion's.", "Its reaction energy is that of a lower form of the product, to which no way was calculated."]}}, {"equation": "Ru(tmm)(CO)₃ → RuC₇H₆O₃(NH₂)*, with what it took from the face in brackets", "r²SCAN+rVV10": {"top_eV": 0.96, "reaction_energy_eV": -0.61}}]}}, "inhibitor_on_the_clean_surfaces": {"TiN(100)": {"cell": "1.16 nm², 104 atoms before the gas, 3×3 k-points and 510 eV", "whole_molecule": {"held_by": "1 bond between its I and the face's Ti", "shortest_distances_Å": {"its I to the face's Ti": 3.06}, "bader_charge_of_the_bound_molecule_e": -0.04, "binding_energy_eV": {"r²SCAN+rVV10": -0.71, "rev-vdW-DF2": -0.6, "optB88-vdW": -0.7, "spread": "0.11 eV (15%)"}, "vibrations": "calculated", "desorption": {"log10_prefactor_per_second_at_250_C": 16.2, "log10_rate_constant_per_second": {"r²SCAN+rVV10": [8.9, 10.3, 11.2], "rev-vdW-DF2": [10.1, 11.3, 12.1], "optB88-vdW": [8.9, 10.3, 11.2], "spread": [1.2, 1.0, 0.9]}}}, "fastest_reaction_by_r²SCAN+rVV10_at_250_C": {"equation": "EtI → I* + C₂H₅*", "doubts": ["Some of these results are doubtful; see the notes after them."], "sort": "scission of its C–I bond", "bader_charge_of_the_gas's_atoms_at_its_end_e": -1.14, "reaction_energy_eV": {"r²SCAN+rVV10": -2.24, "rev-vdW-DF2": -1.73, "optB88-vdW": -1.95, "spread": "0.51 eV (23%)"}, "vibrations": "calculated", "notes_on_the_results": {"doubts": ["No barrier was found on the path to its product, so its rate is an upper limit."]}}, "log10_rate_of_the_fastest_reaction_per_site_per_second": {"r²SCAN+rVV10": [5.3, 5.3, 5.2], "rev-vdW-DF2": [5.3, 4.8, 2.3], "optB88-vdW": [5.3, 5.3, 4.0], "spread": [0.0, 0.5, 2.9]}, "other_reactions": [{"equation": "EtI → C₂H₄I* + H*, by C–H scission, with the H going to the face's N", "doubts": ["Some of these results are doubtful; see the notes after them."], "r²SCAN+rVV10": {"top_eV": 0.38, "reaction_energy_eV": 0.12}, "notes_on_the_results": {"doubts": ["At 250 °C its product mostly falls back.", "Another proposed path, which might be lower, came to nothing in DFT."]}}]}, "Si₃N₄": {"cell": "1.16 nm², 105 atoms before the gas, 1×1 k-points and 510 eV", "whole_molecule": {"held_by": "no bond or hydrogen bond, going by distances", "shortest_distances_Å": {"its I to the face's H": 2.89}, "bader_charge_of_the_bound_molecule_e": -0.01, "binding_energy_eV": {"r²SCAN+rVV10": -0.6, "rev-vdW-DF2": -0.52, "optB88-vdW": -0.65, "HSE06-D3(BJ)": -0.71, "ωB97M-V": -0.62, "spread": "0.19 eV (32%)"}, "vibrations": "calculated", "desorption": {"log10_prefactor_per_second_at_250_C": 16.4, "log10_rate_constant_per_second": {"r²SCAN+rVV10": [10.5, 11.7, 12.4], "rev-vdW-DF2": [11.4, 12.4, 13.0], "optB88-vdW": [9.9, 11.1, 12.0], "HSE06-D3(BJ)": [9.2, 10.6, 11.5], "ωB97M-V": [10.2, 11.4, 12.2], "spread": [2.2, 1.8, 1.5]}}}, "fastest_reaction_by_r²SCAN+rVV10_at_250_C": {"equation": "N–H* + EtI → N–C₂H₅* + HI", "sort": "exchange of its I with the face's N–H", "lengths_at_its_top_Å": {"N–H, parting": 1.01, "C–I, parting": 2.81, "H–I, forming": 2.98, "C–N, forming": 2.2}, "barrier_eV": {"r²SCAN+rVV10": 1.23, "rev-vdW-DF2": 1.17, "optB88-vdW": 1.17, "HSE06-D3(BJ)": 1.38, "ωB97M-V": 1.48, "spread": "0.31 eV (25%)"}, "top_eV": {"r²SCAN+rVV10": 0.63, "rev-vdW-DF2": 0.65, "optB88-vdW": 0.52, "HSE06-D3(BJ)": 0.67, "ωB97M-V": 0.85, "spread": "0.33 eV (52%)"}, "reaction_energy_with_the_by_product_in_the_gas_eV": {"r²SCAN+rVV10": 0.26, "rev-vdW-DF2": 0.22, "optB88-vdW": 0.2, "HSE06-D3(BJ)": 0.2, "ωB97M-V": 0.18, "spread": "0.08 eV (31%)"}, "vibrations": "calculated", "log10_prefactor_per_second_at_250_C": 12.7}, "log10_rate_of_the_fastest_reaction_per_site_per_second": {"r²SCAN+rVV10": [-7.1, -5.5, -4.4], "rev-vdW-DF2": [-7.4, -5.7, -4.6], "optB88-vdW": [-5.8, -4.5, -3.5], "HSE06-D3(BJ)": [-7.7, -6.0, -4.8], "ωB97M-V": [-9.8, -7.7, -6.2], "spread": [4.0, 3.2, 2.7]}}}, "inhibitor_layers": {"TiN(100)": {"form": "a layer of C₂H₅ and I from EtI, held by C–Ti bonds (EtI → C₂H₅* + I*)", "doubts": ["Some of these results are doubtful; see the notes after them."], "molecules_in_the_cell": 3, "molecules_per_nm2": 1.7, "height_Å": 3.8, "bonds_to_the_face_of_its_largest_fragment": {"C–Ti": {"for_each_molecule": 1.0, "mean_Å": 2.13}}, "share_of_the_face_hidden_from_above": 0.53, "widest_opening_from_above_Å": 5.0, "widest_opening_with_one_missing_Å": 8.2, "energy_of_adding_the_first_eV": {"r²SCAN+rVV10": -2.29, "rev-vdW-DF2": -1.78, "optB88-vdW": -1.99, "spread": "0.51 eV (22%)"}, "loss_by_heat": {"equation": "C₂H₅* → C₂H₄ + H*", "doubts": ["Some of these results are doubtful; see the notes after them."], "top_eV": {"r²SCAN+rVV10": 1.34, "rev-vdW-DF2": 1.21, "optB88-vdW": 1.2, "spread": "0.14 eV (10%)"}, "reaction_energy_with_the_by_product_in_the_gas_eV": {"r²SCAN+rVV10": 1.78, "rev-vdW-DF2": 1.58, "optB88-vdW": 1.63, "spread": "0.20 eV (11%)"}, "vibrations": "calculated", "log10_rate_per_molecule_per_second": {"r²SCAN+rVV10": [-2.4, 1.0, 3.1], "rev-vdW-DF2": [-0.3, 2.5, 4.2], "optB88-vdW": [-0.7, 2.3, 4.2], "spread": [2.1, 1.5, 1.1]}, "notes_on_the_results": {"doubts": ["The layer is crowded, in that its weakest molecule gains 0.3 eV less than a lone one in r²SCAN+rVV10. Any one molecule's loss can relieve that, so a fast loss may only thin the layer."]}}, "loss_by_H₂": {"equation": "C₂H₅* + H₂ → C₂H₆ + H*", "doubts": ["Some of these results are doubtful; see the notes after them."], "top_eV": {"r²SCAN+rVV10": 0.41, "rev-vdW-DF2": 0.43, "optB88-vdW": 0.5, "spread": "0.09 eV (22%)"}, "reaction_energy_with_the_by_product_in_the_gas_eV": {"r²SCAN+rVV10": -0.04, "rev-vdW-DF2": -0.06, "optB88-vdW": 0.03, "spread": "0.09 eV"}, "vibrations": "calculated", "log10_rate_per_molecule_per_second": {"r²SCAN+rVV10": [-2.2, -1.2, -0.5], "rev-vdW-DF2": [-2.4, -1.4, -0.6], "optB88-vdW": [-3.2, -2.0, -1.2], "spread": [1.0, 0.8, 0.7]}, "notes_on_the_results": {"doubts": ["The layer is crowded, in that its weakest molecule gains 0.3 eV less than a lone one in r²SCAN+rVV10. Any one molecule's loss can relieve that, so a fast loss may only thin the layer."]}}, "notes_on_the_results": {"doubts": ["The program warned of the cell with 1 molecule (density in vacuum).", "The program warned of the cell with 2 molecules (density in vacuum).", "The program warned of the cell with 3 molecules (density in vacuum).", "The program warned of the cell with 4 molecules (density in vacuum)."]}}, "Si₃N₄": {"form": "a layer of C₂H₅ from EtI, held by C–N bonds, in place of some of the face's H (EtI + H* → C₂H₅* + HI)", "molecules_in_the_cell": 6, "molecules_per_nm2": 5.2, "height_Å": 2.8, "bonds_to_the_face": {"C–N": {"for_each_molecule": 1.0, "mean_Å": 1.46}}, "share_of_the_face_hidden_from_above": 0.79, "widest_opening_from_above_Å": 2.7, "widest_opening_with_one_missing_Å": 3.1, "face's_protons_left_in_the_cell": {"N–H": 9}, "energy_of_adding_the_first_eV": {"r²SCAN+rVV10": 0.18, "rev-vdW-DF2": 0.14, "optB88-vdW": 0.08, "HSE06-D3(BJ)": 0.11, "ωB97M-V": 0.08, "spread": "0.10 eV (56%)"}, "notes_on_the_results": {"doubts": ["By r²SCAN+rVV10 this form wouldn't be taken up in 100 s at 100 Pa and then stay for a second, between 100 and 300 °C, so the layer may not form.", "At 200 °C, with the inhibitor at 100 Pa and what it gives off at 0.1 Pa, this layer's free energy is about 0.3 eV a cell above that of a layer of 1 molecule, by r²SCAN+rVV10 and a lone molecule's thermal terms. So it would fill only with more of the inhibitor, or less of that gas."]}}}, "precursor_on_a_full_layer": {"TiN(100)": {"note": "These take the layer as given, though r²SCAN+rVV10 doesn't show it to stay at 250 or 350 °C.", "cell": "1.78 nm², with 184 atoms in the slab and its layer, 2×2 k-points and a cutoff of 540 eV", "not_searched": ["No attack on the inhibitor was searched, since none of the usual sorts suits it and this precursor.", "The clean face's reaction Ru(tmm)(CO)₃ → C₇H₅O₃Ru* + H*, by C–H scission, with the H going to the face's N wasn't searched here.", "The clean face's reaction Ru(tmm)(CO)₃ → RuC₇H₆O₃*, with new covalent bonds wasn't searched here."], "whole_molecule": {"held_by": "bonding of its O to the face's Ti", "shortest_distances_Å": {"its O to the face's Ti": 2.38}, "height_of_its_Ru_above_the_undisturbed_layer's_highest_heavy_atom_Å": 1.0, "bader_charge_of_the_bound_molecule_e": -0.07, "binding_energy_eV": {"r²SCAN+rVV10": -1.4, "rev-vdW-DF2": -1.07, "optB88-vdW": -1.35, "spread": "0.33 eV (24%)"}, "vibrations": "estimated", "desorption": {"log10_prefactor_per_second_at_250_C": 17.7, "log10_rate_constant_per_second": {"r²SCAN+rVV10": [2.0, 5.0, 7.0], "rev-vdW-DF2": [6.0, 8.2, 9.7], "optB88-vdW": [2.6, 5.5, 7.5], "spread": [4.0, 3.2, 2.7]}}}, "fastest_reaction_by_r²SCAN+rVV10_at_250_C": {"equation": "Ru(tmm)(CO)₃ → Ru(tmm)(CO)₂* + CO*", "doubts": ["Some of these results are doubtful; see the notes after them."], "sort": "scission of its Ru–CO bond", "lengths_at_its_top_Å": {"Ru–C, parting": 2.42}, "barrier_eV": {"r²SCAN+rVV10": 1.2, "rev-vdW-DF2": 1.1, "optB88-vdW": 1.07, "spread": "0.13 eV (11%)"}, "top_eV": {"r²SCAN+rVV10": -0.21, "rev-vdW-DF2": 0.03, "optB88-vdW": -0.28, "spread": "0.31 eV (148%)"}, "reaction_energy_eV": {"r²SCAN+rVV10": -1.41, "rev-vdW-DF2": -1.11, "optB88-vdW": -1.36, "spread": "0.30 eV (21%)"}, "vibrations": "estimated", "log10_prefactor_per_second_at_250_C": 11.9, "notes_on_the_results": {"doubts": ["By r²SCAN+rVV10 at 250 °C its product mostly falls back, so its rate rests on the assumed further step, and would be higher if that is quicker.", "Its saddle wasn't followed down to the reactants and the products."]}}}, "Si₃N₄": "It wasn't calculated, since this layer isn't shown to stay at any of these temperatures, by any of the methods."}, "precursor_on_a_layer_with_one_molecule_missing": {"TiN(100)": {"note": "These take the layer as given, though r²SCAN+rVV10 doesn't show it to stay at 250 or 350 °C.", "cell": "1.78 nm², with 176 atoms in the slab and its layer, 2×2 k-points and a cutoff of 540 eV", "not_searched": ["No attack on the inhibitor was searched, since none of the usual sorts suits it and this precursor.", "The clean face's reaction Ru(tmm)(CO)₃ → C₇H₅O₃Ru* + H*, by C–H scission, with the H going to the face's N wasn't searched here.", "The clean face's reaction Ru(tmm)(CO)₃ → RuC₇H₆O₃*, with new covalent bonds wasn't searched here."], "whole_molecule": {"held_by": "bonding of its O to the face's Ti", "shortest_distances_Å": {"its O to the face's Ti": 2.45}, "height_of_its_Ru_above_the_undisturbed_layer's_highest_heavy_atom_Å": 0.8, "bader_charge_of_the_bound_molecule_e": -0.09, "binding_energy_eV": {"r²SCAN+rVV10": -1.16, "rev-vdW-DF2": -0.88, "optB88-vdW": -1.14, "spread": "0.28 eV (24%)"}, "vibrations": "estimated", "desorption": {"log10_prefactor_per_second_at_250_C": 17.8, "log10_rate_constant_per_second": {"r²SCAN+rVV10": [4.9, 7.4, 9.1], "rev-vdW-DF2": [8.3, 10.1, 11.3], "optB88-vdW": [5.1, 7.6, 9.2], "spread": [3.4, 2.7, 2.2]}}}, "fastest_reaction_by_r²SCAN+rVV10_at_250_C": {"equation": "Ru(tmm)(CO)₃ → Ru(tmm)(CO)₂* + CO*", "doubts": ["Some of these results are doubtful; see the notes after them."], "sort": "scission of its Ru–CO bond", "lengths_at_its_top_Å": {"Ru–C, parting": 2.5}, "barrier_eV": {"r²SCAN+rVV10": 0.7, "rev-vdW-DF2": 0.71, "optB88-vdW": 0.68, "spread": "0.03 eV (4%)"}, "top_eV": {"r²SCAN+rVV10": -0.46, "rev-vdW-DF2": -0.17, "optB88-vdW": -0.46, "spread": "0.29 eV (63%)"}, "reaction_energy_eV": {"r²SCAN+rVV10": -1.64, "rev-vdW-DF2": -1.37, "optB88-vdW": -1.6, "spread": "0.27 eV (16%)"}, "vibrations": "estimated", "log10_prefactor_per_second_at_250_C": 12.4, "notes_on_the_results": {"doubts": ["By r²SCAN+rVV10 at 250 °C its product mostly falls back, so its rate rests on the assumed further step, and would be higher if that is quicker, as when its parts move apart on the metal or one of them desorbs.", "Its saddle wasn't followed down to the reactants and the products."]}}, "notes_on_the_results": {"doubts": ["The precursor binds less strongly here than on the full layer. That layer's pose was tried here too, less the missing molecule, and did worse than there."]}}, "Si₃N₄": "It wasn't calculated, since this layer isn't shown to stay at any of these temperatures, by any of the methods."}, "comparison": {"about": "These are calculated steps on ideal slabs, and no forecast of whether or where a film grows, even where the methods agree. A rule that we built on such steps called 22 of 50 published cases of selective deposition rightly (44%), where always saying “no selectivity” gets 25. What follows comes from the same states as the rates above. The precursor's uptake is how often an empty site gains it for at least a second. Where the bound molecule stays that long, every collision is assumed to count, less any that a calculated saddle before that state turns back. Otherwise it's the collisions times the chance of its likeliest reaction that leaves its central atom there. It has a range where a product can fall back or carry that atom off, or where the whole molecule, if it ignored its neighbours, would fill most sites but leaves within a second, as the further step that uses that state up takes a second or no time. Where r²SCAN+rVV10 has a by-product leave within that second, its calculated exit is the further step, and gives no range. By our own criterion the inhibitor stays where a lone molecule takes the layer's form within 100 s at 100 Pa, and then can't return to the gas within a second. A form that loses an H to a metal, or an acidic one to a bare metallic nitride's N or a metal's adsorbed O (whose hop to the metal is assumed), stays instead unless it's over 0.2 eV uphill in free energy, with that H adsorbed or gone as H₂ at 0.1 Pa, and always where we lack the H's energy. The layer is then taken to be complete, unless heat removes one of its molecules, or takes one over the top of a scission on a metal (other than a β hydrogen's), within a second, which may only thin it, and the precursor then has no rate. Nor has it where a form that wouldn't last crosses such a top, or loses one of two fragments other than H, sooner than it returns to the gas. Otherwise, where no form stays the surface is taken to be clean, though a few molecules may still break there, and where only another form does, whose layer wasn't calculated, the precursor has no rate. A layer is full by our own cut-off on what a further molecule gains, and a missing molecule's site is as it was before the inhibitor came. Further bonds, cross-links and reactions of a molecule's leftover ligands are left out, and only a few sorts of loss were searched. A form that has given off a by-product is assumed not to return, though on a hydroxylated oxide it might, by taking a neighbouring OH's proton.", "the_inhibitor's_fate": {"TiN(100)": {"r²SCAN+rVV10": ["stays", "thins or decomposes", "thins or decomposes"], "rev-vdW-DF2": ["stays", "thins or decomposes", "thins or decomposes"], "optB88-vdW": ["stays", "thins or decomposes", "thins or decomposes"]}, "Si₃N₄": {"r²SCAN+rVV10": ["reacts too slowly to stay", "reacts too slowly to stay", "reacts too slowly to stay"], "rev-vdW-DF2": ["reacts too slowly to stay", "reacts too slowly to stay", "reacts too slowly to stay"], "optB88-vdW": ["reacts too slowly to stay", "reacts too slowly to stay", "reacts too slowly to stay"], "HSE06-D3(BJ)": ["reacts too slowly to stay", "reacts too slowly to stay", "reacts too slowly to stay"], "ωB97M-V": ["reacts too slowly to stay", "reacts too slowly to stay", "reacts too slowly to stay"]}}, "log10_of_the_precursor's_uptake_on_TiN(100)_over_that_on_Si₃N₄": {"without the inhibitor": {"r²SCAN+rVV10": ["9.8 to 14.6", "7.6 to 13.8", "4.3 to 12.1"], "rev-vdW-DF2": ["6.8 to 14.6", "3.6 to 12.0", "0.9 to 9.7"], "optB88-vdW": ["6.6 to 12.8", "3.6 to 11.2", "0.9 to 9.0"], "spread": [3.2, 4.0, 3.4]}}, "at_250_C": {"the inhibitor": "By r²SCAN+rVV10, on TiN(100) the inhibitor thins or decomposes, and on Si₃N₄ it reacts too slowly to stay. On TiN(100) heat removes a better-held molecule of the layer in about 10^-1 s (C₂H₅* → C₂H₄ + H*, +1.8 eV), which may only thin it, as it's crowded. What that leaves can differ from the calculated gap. On TiN(100) H₂ removes a better-held molecule of the layer in about 10^1 s (C₂H₅* + H₂ → C₂H₆ + H*, +0.0 eV), which may only thin it, as it's crowded. What that leaves can differ from the calculated gap.", "without the inhibitor": "By r²SCAN+rVV10, on TiN(100) the precursor is taken up by reacting (Ru(tmm)(CO)₃ → Ru(tmm)(CO)₂* + CO*), at about 10^3 s⁻¹, or at about 10^4 s⁻¹ if the product of another path (Ru(tmm)(CO)₃ → RuC₇H₆O₃*, with new covalent bonds), which can fall back, is used up at once. On Si₃N₄ the precursor is taken up by reacting (Ru(tmm)(CO)₃ → Ru(tmm)(CO)₂* + CO), at about 10^-10 s⁻¹, or at about 10^-5 s⁻¹ if the product of another path (N–H* + Ru(tmm)(CO)₃ → N–Ru(CO)₃(tmm·H)*), which can fall back, is used up at once. Its calculated uptake is at least tenfold faster on TiN(100) by all 3 methods."}}, "run_times": {"about": "Measured hours of all the calculations that this pair draws on, most of which other records share. A card is a GPU.", "programs": ["dft", "dft", "PET-MAD-S 1.6.0", "dft-python", "simple-dftd3 1.7"], "r²SCAN+rVV10": {"core_hours": 1994.26, "card_hours": 0.23}, "rev-vdW-DF2": {"core_hours": 130.66}, "optB88-vdW": {"core_hours": 142.15}, "HSE06-D3(BJ)": {"core_hours": 11.69, "card_hours": 0.07}, "ωB97M-V": {"core_hours": 30.61, "card_hours": 0.12}, "searches, and other runs": {"core_hours": 454.44, "card_hours": 0.26}}}